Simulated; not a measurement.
{"formula": "Tl3Er3PaS8", "space_group": "R-3m", "property": "band gap", "method": {"name": "HSE06, without phonons or spin–orbit coupling", "program": "our DFT code", "known_error": "We have no test on such magnets, and in our tests on four magnetic dioxides of actinides HSE06 missed the measured gap by 0.3 eV on average."}, "notes": ["Whether the gap is direct is judged in the zone of the magnetic cell, which is twice as large as the crystal's primitive cell and folds its bands.", "Real 4f levels can lie within the gap, and absorb light below it.", "Spin–orbit coupling, which is left out, splits a partly filled f shell, and may change this gap markedly.", "The remaining notes are on the crystal's structure and ground state.", "Few compounds of Pa have been made, so a missing competing phase is likelier than usual.", "Er is calculated as trivalent, with its 4f electrons held in the core, so their moment and levels are left out. Its PAW file is pslibrary's, regenerated with an added f projector that was set by agreement with VASP.", "A partly filled 5f shell has several states in r²SCAN, and a calculation can end in one that is up to 0.1 eV per atom above the lowest, with another gap and another ranking of the magnetic orders.", "r²SCAN puts the filled 5f levels of protactinium too high and the empty ones too low, so the real gap may be much wider than r²SCAN's.", "The ground state's values with spin–orbit coupling are our DFT code's without it, plus the changes that VASP finds in r²SCAN, since our DFT code can't add it with our PAW files that hold 4f electrons in the core.", "r²SCAN+rVV10 can choose the wrong magnetic order, or give one to a crystal that really has none."], "caution": "The crystal's structure or ground state is in some doubt; see the notes after the results.", "structure": {"cell": {"a": 7.925, "c": 22.419}, "sites": [["Tl", "9d", 0.5, 0, 0.5], ["Er", "9e", 0.5, 0, 0], ["Pa", "3a", 0, 0, 0], ["S", "6c", 0, 0, 0.2681], ["S", "18h", 0.1676, 0.8324, 0.0658]], "relaxed_in": "r²SCAN+rVV10", "starting_structure": "a calculated one from the Alexandria database"}, "values": {"band_gap_eV": 1.81, "gap_type": "indirect, but nearly direct", "least_direct_gap_eV": 1.84, "band_gap_with_spin_orbit_eV": null}, "ground_state": {"method": "r²SCAN+rVV10", "program": "our DFT code", "energy_above_hull_meV_per_atom": 32, "band_gap_eV": 0.63, "band_gap_with_spin_orbit_eV": 0.43, "magnetic_order_without_4f_moments": "antiferromagnetic", "kind_of_order_is_decided_in_this_method": false}, "notes_on_the_results": {"notes": ["HSE06 with spin–orbit coupling isn't set up here for magnets. The change that the coupling makes in VASP's r²SCAN would leave a gap of 1.61 eV, but what it does to this partly filled shell there needn't hold in HSE06.", "The remaining notes are on the crystal's structure and ground state.", "The ground state's moments on protactinium are the spins alone, without the orbital moments that spin–orbit coupling brings. The real moments on protactinium, and their order, may be quite different, or they may vanish.", "The magnetic order is undecided, since the lowest states are too close to rank with confidence.", "The ground state's band edges weren't searched for again with spin–orbit coupling, so its gap with that may be too wide."]}, "run_times": {"this_property": ["Our DFT code, HSE06 single point with band energies, 2 runs (30 atoms, 15 k-points, bands at 5 k-points, spin-polarised): 17 to 22 min each on 32 vCPUs (Intel Xeon).", "Our DFT code, PBEsol+U single point, 2 runs (30 atoms, 4 k-points, spin-polarised): 34 to 52 s each on 4 vCPUs (Intel Xeon).", "Our DFT code, PBEsol+U search for the lowest filling of the orbitals (30 atoms, 4 k-points, spin-polarised, light settings): 14 min on 4 vCPUs (Intel Xeon).", "Together these used 22 vCPU-hours."]}}